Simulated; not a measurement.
{"material": "an amorphous solid of 12.2% Sc₂O₃, 22.0% Al₂O₃, 65.8% SiO₂ by moles", "nominal_atomic_percent": {"Al": 11.94, "O": 63.57, "Sc": 6.61, "Si": 17.87}, "how_its_cells_were_made": "The learned potential PET-MAD-S 1.6 cooled 6 melts of about 99 atoms (starting temperature 3700 to 4200 K) at 81 to 93 K/ps, with its pressure corrected to DFT's, to 45% of their starting temperature, and then to 300 K in a few ps. VASP, in r²SCAN+rVV10 without spin, then relaxed each glass's atoms and volume at 0 K. Springs kept the hot anions from pairing. So fast a quench leaves more disorder than a real glass has, and the composition may really crystallise or unmix.", "cell": "Number 2 of 6. One cell's values scatter about the glass's.", "atoms_in_the_cell": {"Al": 11, "O": 61, "Sc": 7, "Si": 17}, "structure": {"method": "A learned potential's quench, last relaxed in r²SCAN+rVV10 by our DFT code.", "cubic_cell_side_angstrom": 10.667, "positions_angstrom": {"Al": [[4.94, 7.17, 3.76], [2.32, 3.68, 8.54], [7.96, 0.11, 5.09], [4.96, 0.53, 8.91], [7.82, 4.7, 10.26], [4.07, 7.49, 9.38], [2.86, 7.16, 1.6], [4.67, 0.93, 5.59], [8.4, 2.84, 1.58], [4.12, 9.76, 3.05], [0.88, 9.45, 2.73]], "O": [[1.5, 5.1, 9.06], [4.0, 9.21, 8.88], [1.39, 2.18, 8.8], [4.96, 0.52, 2.54], [4.01, 3.72, 8.87], [8.01, 9.39, 4.06], [1.34, 9.06, 4.45], [2.39, 8.97, 6.69], [4.45, 3.49, 0.88], [1.4, 6.3, 6.66], [2.14, 5.57, 1.97], [8.97, 0.4, 10.65], [9.97, 5.79, 2.03], [0.72, 6.38, 4.1], [1.49, 10.23, 8.95], [7.98, 8.16, 8.4], [1.33, 0.59, 6.13], [10.01, 4.11, 6.69], [9.86, 2.71, 2.49], [3.99, 7.25, 0.37], [9.09, 2.11, 7.8], [4.89, 6.65, 8.08], [7.25, 3.47, 6.35], [6.55, 6.12, 6.23], [3.63, 10.26, 4.79], [0.52, 2.83, 4.77], [7.37, 1.63, 2.29], [10.0, 9.65, 2.07], [2.21, 7.58, 8.82], [6.07, 4.64, 9.87], [2.7, 4.73, 4.61], [5.87, 2.04, 9.58], [8.32, 4.91, 4.04], [8.41, 6.32, 10.28], [3.53, 0.96, 9.88], [6.3, 0.88, 4.72], [7.73, 7.08, 2.73], [2.63, 2.43, 2.46], [5.71, 8.65, 3.16], [10.31, 6.98, 8.49], [9.65, 8.59, 10.4], [6.01, 8.74, 6.83], [4.61, 0.74, 7.25], [2.55, 10.19, 2.18], [5.21, 5.55, 3.4], [4.36, 7.31, 5.46], [0.77, 0.74, 3.17], [7.57, 9.29, 1.35], [9.29, 1.19, 4.77], [6.58, 10.36, 8.92], [3.43, 7.87, 3.14], [8.06, 10.33, 6.77], [1.28, 1.07, 0.54], [4.72, 4.28, 6.22], [2.08, 3.59, 6.77], [8.39, 3.0, 10.5], [3.62, 2.21, 5.09], [1.18, 7.8, 1.9], [7.77, 4.58, 1.54], [5.55, 3.05, 3.49], [8.02, 4.55, 8.41]], "Sc": [[7.94, 1.4, 9.4], [0.66, 4.73, 5.32], [3.84, 3.97, 2.65], [6.46, 4.5, 4.72], [2.28, 7.24, 5.14], [5.98, 4.68, 7.74], [0.3, 2.1, 6.79]], "Si": [[5.49, 7.24, 6.66], [9.06, 9.69, 0.78], [6.04, 1.54, 3.14], [10.34, 1.88, 3.76], [2.49, 9.16, 8.31], [2.12, 10.08, 5.47], [8.43, 5.63, 2.61], [7.2, 9.41, 7.74], [1.94, 1.11, 2.02], [7.35, 8.66, 2.82], [8.59, 3.59, 7.26], [5.04, 3.38, 10.1], [0.74, 6.29, 2.47], [1.1, 6.41, 8.26], [9.05, 7.48, 9.42], [1.95, 0.96, 9.74], [3.34, 3.66, 5.68]]}}, "density": {"method": "The volume that VASP's r²SCAN+rVV10 gave after the learned potential's quench.", "known_error": "It was 4% from the measured density (root mean square) in 45 oxide glasses and dense films.", "g_per_cm3": 2.82}, "thermal_conductivity": {"method": "Calculated by the harmonic theory of Allen and Feldman, in r²SCAN+rVV10 without spin, by our plane-wave PAW DFT code. That relaxed the cell's atoms again at its volume, to 0.003 eV/Å, and found its force constants by perturbation theory, at 500 eV and Γ. They were interpolated to 4×4×4 wavevectors, with the long-ranged forces of the Born charges. A mode's diffusivity sums its couplings to the others by the heat flux, and we gave that sum's delta function a Gaussian's standard deviation of 1.5 meV, which is four spacings of the lower half of the modes. The modes have Bose–Einstein statistics, and the structure is frozen at every temperature. Anharmonicity, the long free paths of sound waves, any electrons' heat and a film's interfaces are left out.", "known_error": "It usually reads low, and it failed its check on films. For about 55 bulk oxide glasses at room temperature, it gave a median 0.8 of the measured value, and 0.65 to 1.1 for eight in ten. About a quarter of those were measured as diffusivities, which we multiplied by our own heat capacities. For 19 oxide and nitride films the median was 0.8 too, but that range was 0.5 to 1.6, and it predicted the changes between one laboratory's films no better than assuming none. In–Zn and In–Ga–Zn oxides read 0.45 to 0.75, and no oxide of Hf or Zr could be checked. Other temperatures are nearly unchecked, and the cold values can be much lower still, as Si₃N₄'s was at 100 K.", "at_300_k_w_per_m_k": 1.01, "along_x_y_and_z_at_300_k_w_per_m_k": [0.981, 1.05, 1.0], "by_temperature_w_per_m_k": {"100 K": 0.473, "150 K": 0.681, "200 K": 0.828, "250 K": 0.933, "300 K": 1.01, "400 K": 1.11, "500 K": 1.18, "600 K": 1.22}}, "dielectric_response": {"method": "Perturbation theory in r²SCAN+rVV10 by our DFT code, on a shifted 2×2×2 mesh, with the ions' part from the harmonic modes at Γ. One soft mode can dominate that part in a cell.", "known_error": "These weren't themselves checked against measurements. In 356 oxide cells both constants were a median 2% above those of a method in VASP, whose static constant erred by about 25% against measured oxides. That one was 1.6 to 1.8 times too high for five of nine films with much La or Zr, and only 0.4 to 0.6 of the four highest measured constants, those of Nb₂O₅, SrTa₂O₆, LaLuO₃ and a bismuth borate.", "electronic_dielectric_constant": 2.73, "static_dielectric_constant": 7.37, "mean_born_charges_e": {"Al": 2.76, "O": -1.81, "Sc": 3.52, "Si": 3.26}}, "run_times": ["r²SCAN+rVV10 relaxation, perturbation theory with a field and Allen–Feldman sums in our DFT code (96 atoms): 412 s on 16 vCPUs (AMD EPYC)."]}